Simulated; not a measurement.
{"formula": "ScCoSn", "space_group": "Cmcm", "property": "orbital make-up of the electronic states", "method": {"name": "r²SCAN, with Löwdin's projections of the states", "program": "our DFT code", "known_error": "In our tests on 61 crystals, our DFT code and VASP agreed within 0.05 eV on a centre and 1 point on a share nine times in ten, but another choice of orbitals often changes a share by 10 to 60% of itself, and typically moves a centre by 0.1 eV, or by 0.3 for an early metal's d and 0.7 for a metal's p."}, "notes": ["Our DFT code projects the states on free atoms' orbitals, made orthogonal by Löwdin's method, and our own script averages over energy, so counts and shares are approximate.", "A shell's centre is the mean energy of the middle 80% of its filled states, over all its element's atoms, and its marks are the means around their 10% and 90% points. Its count includes its share of the bonds, so a formally empty shell has one too.", "Energies are from the Fermi level, and states are counted down to −12 eV, or −17 for Sc 3d, Sn 5s and Sn 5p. A shell may have gaps between its marks, so its centre is a mean and needn't be a level. Weight in a distant band can pull a mark far out, and the centre too.", "Densities of states are of both spins, and are converged to about 5%, except beside narrow peaks and in dips. Those at the Fermi level are averaged over about 0.1 eV, so beside a steep edge they take in its tail.", "The rest of the states lies in shells that aren't named, such as most elements' outer s, or in no orbital, as between the atoms. Most metals' empty p shells aren't projected on, so their neighbours' counts and shares take in part of that weight.", "The d shell of Sc is wide enough to take in part of the neighbours' states, so its weight in the filled states and at the Fermi level can be too high.", "These states are calculated without spin–orbit coupling, which would split Sn 5p.", "The remaining notes are on the crystal's structure and ground state.", "r²SCAN puts the magnetic metals Cr, Fe and Co too low in energy beside many of their compounds, so one that has been made can seem unstable, most of all where that element is among its competing phases.", "r²SCAN can give a metal moments that are too large, or that the real one lacks, and can choose the wrong order."], "caution": "The crystal's structure or ground state is in some doubt; see the notes after the results.", "structure": {"cell": {"a": 4.263, "b": 11.609, "c": 4.339}, "sites": [["Sc", "4c", 0, 0.108, 0.25], ["Co", "4c", 0, 0.7543, 0.25], ["Sn", "4c", 0, 0.3822, 0.25]], "relaxed_in": "r²SCAN", "starting_structure": "a calculated one from the Alexandria database"}, "values": {"filled_shells": {"Sc 3d": {"electrons_per_atom": 2.0, "centre_eV": -1.91, "lower_mark_eV": -5.5, "upper_mark_eV": -0.3}, "Co 3d": {"electrons_per_atom": 7.9, "centre_eV": -1.82, "lower_mark_eV": -3.3, "upper_mark_eV": -0.6}, "Sn 5s": {"electrons_per_atom": 1.4, "centre_eV": -8.0, "lower_mark_eV": -9.4, "upper_mark_eV": -4.0}, "Sn 5p": {"electrons_per_atom": 3.2, "centre_eV": -3.1, "lower_mark_eV": -5.3, "upper_mark_eV": -0.8}}, "states_at_the_fermi_level_per_eV_per_atom": 0.58, "mean_states_per_eV_per_atom_in_ranges_from_the_fermi_level": {"−1.5 to 0 eV": 1.11, "−0.3 to 0 eV": 0.77, "0 to 0.3 eV": 0.38, "0 to 1.5 eV": 0.54}, "shares_at_the_fermi_level_percent": {"Co 3d": 44, "Sc 3d": 30, "Sn 5p": 18, "Sn 5s": 2, "the rest": 6}, "states_at_the_fermi_level_per_eV_per_atom_of_its_element": {"Sc 3d": 0.52, "Co 3d": 0.77, "Sn 5s": 0.026, "Sn 5p": 0.32}}, "ground_state": {"method": "r²SCAN", "program": "our DFT code", "energy_above_hull_meV_per_atom": 57, "magnetic_order": "antiferromagnetic"}, "notes_on_the_results": {"notes": ["Within 1.5 eV of the Fermi level the density of states, per eV and atom and averaged over about 0.1 eV, is highest (1.83) at −1.00 eV. It stays above half of that from −1.48 to −0.73 eV. Within 1.5 eV of the Fermi level it is lowest (0.29) at +0.40 eV.", "The remaining notes are on the crystal's structure and ground state.", "Another structure of this formula, one from the Materials Project in space group Pnma, lies 35 meV per atom below the crystal."]}, "run_times": {"this_property": ["Our DFT code, r²SCAN single point with density of states (12 atoms, 192 k-points, 1,440-point k-mesh for the density of states, spin-polarised): 74 s on 16 vCPUs (Intel Xeon)."]}}